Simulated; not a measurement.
{"formula": "Sr2La2MgMnO8", "space_group": "C2/m", "property": "effective masses", "method": {"name": "r²SCAN+U without spin–orbit coupling or phonons, as the bare bands' conductivity masses, averaged over each edge's carriers at 300 K", "program": "The DFT code and BoltzTraP2 26.3.1", "known_error": "We have no test on magnets, whose masses depend strongly on the functional and the U."}, "notes": ["A carrier's mass is the harmonic mean over directions.", "The distance to the next band is the least at one k-point, among the states within 0.1 eV of the edge.", "The moments are held in their order, which a real crystal may have lost at 300 K. Another order, even of nearly the same energy, can halve or double a heavy mass.", "Values are capped at 50 mₑ. A heavier mass is only rough, and the interpolation's noise can make it far too light.", "These masses can depend strongly on the U, and with the same U two codes differed by a quarter in one of our tests. Real carriers in such a crystal may hop as small polarons, which are left out.", "The remaining notes are on the crystal's structure and ground state.", "In our tests on oxides, the gap in r²SCAN with a U missed measured ones by 0.5 eV on average, and was about as often too wide as too narrow.", "r²SCAN+U can choose the wrong magnetic order, or give one to a crystal that really has none."], "caution": "Some of these results are doubtful; see the notes after them.", "values": {"electron_mass_mₑ": 0.73, "electron_masses_by_direction_mₑ": {"along b": 0.24, "along a": 42, "normal to the ab plane": "over 50"}, "electron_density_of_states_mass_mₑ": 2.7, "effective_density_of_conduction_states_at_300_K_per_cm3": 1.1e+20, "distance_to_the_next_conduction_band_of_its_spin_eV": 0.11, "hole_mass_mₑ": 2.8, "hole_masses_by_direction_mₑ": {"along a": 1.1, "along b": 7.2, "normal to the ab plane": "over 50"}, "hole_density_of_states_mass_mₑ": 4.0, "effective_density_of_valence_states_at_300_K_per_cm3": 2e+20, "distance_to_the_next_valence_band_of_its_spin_eV": 0.07}, "structure": {"cell": {"a": 13.156, "b": 3.84, "c": 15.395, "beta": 107.35}, "sites": [["Sr", "4i", 0.355, 0, 0.2145], ["Sr", "4i", 0.3566, 0, 0.964], ["La", "4i", 0.3624, 0, 0.7122], ["La", "4i", 0.3632, 0, 0.4648], ["Mg", "4i", 0.0058, 0, 0.6286], ["Mn", "4i", 0.0027, 0, 0.8772], ["O", "2a", 0, 0, 0], ["O", "2c", 0, 0, 0.5], ["O", "4i", 0.0008, 0, 0.7579], ["O", "4i", 0.155, 0, 0.1672], ["O", "4i", 0.1564, 0, 0.9162], ["O", "4i", 0.1764, 0, 0.4157], ["O", "4i", 0.1769, 0, 0.6646], ["O", "4i", 0.4972, 0, 0.6273], ["O", "4i", 0.4992, 0, 0.8759]], "relaxed_in": "r²SCAN+U (U = 1.7 eV on Mn)", "starting_structure": "a calculated one from the Alexandria database"}, "ground_state": {"method": "r²SCAN+U", "program": "dft", "energy_above_hull_meV_per_atom": 24, "magnetic_order": "antiferromagnetic"}, "notes_on_the_results": {"notes": ["Electrons: 0.24 mₑ along b, 42.1 along a and 120 normal to the ab plane, with a harmonic mean of 0.73. Their density-of-states mass, with all bands and valleys, is 2.73 mₑ. At the edge's own wavevector, the next band of its spin lies 0.15 eV higher. Among the states within 0.1 eV of the edge, that vertical distance falls to about 0.11 eV.", "Holes: 1.07 mₑ along a, 7.20 along b and 670 normal to the ab plane, with a harmonic mean of 2.80. Their density-of-states mass, with all bands and valleys, is 4.00 mₑ. At the edge's own wavevector, the next band of its spin lies 0.24 eV lower. Among the states within 0.1 eV of the edge, that vertical distance falls to about 0.07 eV.", "The gap of these bands, 1.37 eV, is well under HSE06's, 2.45, but HSE06 can overstate the gaps of such compounds, so either may be the nearer.", "The magnetic cell is twice as large as the crystal's primitive cell. That folds the bands, so the next band can be the same one, brought from another wavevector.", "The remaining notes are on the crystal's structure and ground state.", "The crystal lies 24 meV per atom above another structure of this formula, one from the Materials Project in space group Pmm2."]}, "run_times": {"this_property": ["r²SCAN+U single point with band energies, 11 runs (56 atoms, 72 k-points, spin-polarised): from 76 s (bands at 1 k-point) to 6.2 min (bands at 160 k-points) on 16 vCPUs (AMD EPYC), summing to 47 min.", "BoltzTraP2, band interpolation and Boltzmann transport (56 atoms, 16 bands, 677 irreducible k-points): 30 s on 4 vCPUs (Intel Xeon).", "Together these used 13 vCPU-hours."]}}